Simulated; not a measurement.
{"formula": "CsSrPSe4", "space_group": "P2_1/m", "property": "effective masses", "method": {"name": "r²SCAN+rVV10 without spin–orbit coupling or phonons, as the bare bands' conductivity masses, averaged over each edge's carriers at 300 K", "program": "The DFT code and BoltzTraP2 26.3.1", "known_error": "In our tests against HSE06 with spin–orbit coupling, r²SCAN's mean masses were 8% off for the electrons of 12 semiconductors and 13% off for the holes of nine, which were mostly too light."}, "notes": ["A carrier's mass is the harmonic mean over directions.", "The distance to the next band is the least at one k-point, among the states within 0.1 eV of the edge.", "Coordinates of k are in the reciprocal axes of the conventional cell.", "The remaining notes are on the crystal's structure and ground state.", "The gap in r²SCAN+rVV10 is typically 20 to 30% too narrow, by our tests."], "structure": {"cell": {"a": 6.743, "b": 7.106, "c": 9.806, "beta": 110.08}, "sites": [["Cs", "2e", 0.2097, 0.25, 0.422], ["Sr", "2e", 0.2729, 0.25, 0.9584], ["P", "2e", 0.6828, 0.25, 0.8105], ["Se", "2e", 0.8675, 0.25, 0.0455], ["Se", "2e", 0.8809, 0.25, 0.6741], ["Se", "4f", 0.4761, -0.0003, 0.7678]], "relaxed_in": "r²SCAN+rVV10", "starting_structure": "a calculated one from the Alexandria database"}, "values": {"electron_mass_mₑ": 0.67, "electron_masses_by_direction_mₑ": {"along b": 0.47, "at 4° from the normal to the ab plane": 0.71, "at 4° from a": 1.1}, "electron_density_of_states_mass_mₑ": 0.67, "effective_density_of_conduction_states_at_300_K_per_cm3": 1.4e+19, "conduction_bottom_at": "zone-boundary point k = (0.5, 0, 0)", "distance_to_the_next_conduction_band_eV": 0.43, "hole_mass_mₑ": 1.2, "hole_masses_by_direction_mₑ": {"along b": 0.45, "along a": 4.8, "normal to the ab plane": 32}, "hole_density_of_states_mass_mₑ": 3.6, "effective_density_of_valence_states_at_300_K_per_cm3": 1.7e+20, "valence_top_at": "near k = (0.36, 0, −0.24)", "distance_to_the_next_valence_band_eV": 0.12}, "ground_state": {"method": "r²SCAN+rVV10", "program": "dft", "energy_above_hull_meV_per_atom": 0, "magnetic_order": "none"}, "notes_on_the_results": {"notes": ["The valence band comes within 0.02 eV of its top at the zone-boundary point k = (0.5, 0, 0) too."]}, "run_times": {"this_property": ["r²SCAN+rVV10 single point with band energies, 6 runs (14 atoms, 24 k-points): from 13 s (bands at 48 k-points) to 36 s (bands at 320 k-points) on 16 vCPUs (Intel Xeon), summing to 2.5 min.", "r²SCAN+rVV10 single point with band energies (14 atoms, 24 k-points, bands at 1 k-point): 16 s on 4 vCPUs (Intel Xeon).", "BoltzTraP2, band interpolation and Boltzmann transport (14 atoms, 7 bands, 685 irreducible k-points): 20 s on 4 vCPUs (AMD EPYC).", "Together these used 43 vCPU-minutes."]}}